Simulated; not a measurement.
{"formula": "La2InGaO6", "space_group": "P2_1/c", "property": "band gap", "method": {"name": "HSE06, without phonons or spin–orbit coupling, but for the values that name the coupling", "program": "dft"}, "structure": {"cell": {"a": 5.632, "b": 5.736, "c": 9.779, "beta": 124.8}, "sites": [["La", "4e", 0.2616, 0.0436, 0.7503], ["In", "2a", 0, 0, 0], ["Ga", "2d", 0.5, 0, 0.5], ["O", "4e", 0.1682, 0.0275, 0.2604], ["O", "4e", 0.2652, 0.6973, 0.048], ["O", "4e", 0.3551, 0.216, 0.051]], "relaxed_in": "r²SCAN", "starting_structure": "a calculated one from the Alexandria database"}, "values": {"band_gap_eV": 4.89, "gap_type": "direct", "valence_top_at": "Γ", "conduction_bottom_at": "Γ", "least_direct_gap_eV": 4.89, "band_gap_with_spin_orbit_eV": 4.89}, "ground_state": {"method": "r²SCAN", "program": "dft", "energy_above_hull_meV_per_atom": 24, "band_gap_eV": 3.99, "magnetic_order": "none"}, "notes_on_the_results": {"notes": ["Spin–orbit coupling doesn't change the gap in r²SCAN on this structure, and so is taken not to change HSE06's."], "on_the_method": {"known_error": "In our tests on crystals other than halides to which it gave 4 to 6 eV, HSE06 missed 14 measured band gaps by 0.4 eV on average, nearly always too narrow, and 28 edges of absorption by as much, either way."}}, "run_times": {"this_property": ["HSE06 single point with band energies (20 atoms, 24 k-points, bands at 4 k-points): 23 s on 16 vCPUs (AMD EPYC).", "r²SCAN+SOC single point with band energies (20 atoms, 36 k-points, with a search for the band edges over many further k-points): 27 s on 16 vCPUs (AMD EPYC).", "Together these used 13 vCPU-minutes.", "Of these, the runs added for a study of the band edges with spin–orbit coupling (methods run: r²SCAN+SOC) used 7.2 vCPU-minutes.", "A calculation may also rest on runs that weren't added for it."]}}